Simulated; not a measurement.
{"formula": "Fe14GaGe", "space_group": "Cmmm", "property": "magnetic moments under pressure", "method": {"name": "r²SCAN, from cells of slightly less and more volume with the shape and atoms relaxed, at 0 K", "program": "dft", "known_error": "In our tests of r²SCAN on three strongly magnetic metals, the net moment's fall with pressure was within 12% of the measured one in two of them, but three times too small in YFe₂, and in 29 crystals whose d ln m/d ln V was 1 or more, another meta-GGA found no magnetic order in half, and typically differed by a factor of two in the rest."}, "notes": ["The remaining notes are on the crystal's structure and ground state.", "r²SCAN puts the magnetic metals Cr, Fe and Co too low in energy beside many of their compounds, so one that has been made can seem unstable, most of all where that element is among its competing phases.", "r²SCAN can give a metal moments that are too large, or that the real one lacks, and can choose the wrong order."], "caution": "Some of these results are doubtful; see the notes after them.", "structure": {"cell": {"a": 5.994, "b": 8.007, "c": 7.979}, "sites": [["Fe", "2a", 0, 0, 0], ["Fe", "2b", 0.5, 0, 0], ["Fe", "4e", 0.25, 0.25, 0], ["Fe", "4f", 0.25, 0.25, 0.5], ["Fe", "8n", 0, 0.2503, 0.2537], ["Fe", "8o", 0.2498, 0, 0.2452], ["Ga", "2c", 0.5, 0, 0.5], ["Ge", "2d", 0, 0, 0.5]], "relaxed_in": "r²SCAN", "starting_structure": "a calculated one from the Alexandria database"}, "values": {"log_moment_slope_with_log_volume": 0.63, "hydrostatic_bulk_modulus_GPa": 163}, "ground_state": {"method": "r²SCAN", "program": "dft", "energy_above_hull_meV_per_atom": 28, "magnetic_order": "ferromagnetic"}, "notes_on_the_results": {"notes": ["With 2% less and more volume (steps of 0.02 in ln V), and the shape and atoms relaxed, in the same magnetic order, the pressure changes by +3.44 and −3.09 GPa, which is a bulk modulus of 163 GPa. Each 1% of volume changes a by 0.46%, b by 0.26% and c by 0.28%.", "The integral of the spin density's size, which is 2.55 μB per atom, changes by −1.25% when squeezed and by +1.27% when stretched, so d ln m/d ln V is 0.63. The net moment changes by −0.391 and +0.414 μB per formula unit.", "Its elastic constants didn't settle whether the structure is mechanically stable, and these results are for it with its symmetry kept."]}, "run_times": {"this_property": ["r²SCAN relaxation in a fixed cell, 8 runs (16 atoms, 500 k-points, spin-polarised): from 38 s (1 step) to 65 s (3 steps) on 16 vCPUs (AMD EPYC), summing to 7.3 min."]}}